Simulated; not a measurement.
{"property": "migration barrier, by several methods", "host": "Si3N4", "host_structure": "β-phase", "defect": "interstitial Fe", "charge": 1, "unpaired_electrons": 3, "definition": "The highest point of the lowest path that was found on which the guest can travel without end in at least one direction, counted from the defect's lowest form (a form is a relaxed local minimum), at a fixed charge and spin. As for diffusion in equilibrium, the path needn't pass through that form, though a guest that starts there has to get out of it first. The guest may take a host atom's site while that atom stays beside it (within 3.3 Å for the lowest form, unless the path has a lower one, and about 4.3 Å on the way, or 0.3 Å more in the larger cell). It leaves out the energy to form the defect, and any trapping at others. That path is r²SCAN's, for travel along [0 0 1]. A rough first look in r²SCAN tried the charges +3, +2, +1 and 0. This one was taken as the lowest of those over part of the gap. It needn't be the stable one at a given Fermi level.", "in_every_method": "The structures are r²SCAN's, in fixed supercells on the host's r²SCAN lattice, and the other methods' values are at those. A method shares the doubts of those that it builds on. There is no zero-point, thermal or spin–orbit term, and the two functionals have no added dispersion term. The number of unpaired electrons is held. A charged cell has a uniform background, and no correction, which would nearly cancel in a barrier.", "check_against_measurements": "Only the two functionals were set against measurements of anything like this defect. The search can miss a lower form or path, which no later method would mend, and a measured barrier can include trapping or be along a harder direction.", "methods": [{"method": "r²SCAN", "program": "dft", "how": "Plane-wave PAW DFT, on the host's r²SCAN lattice, with the supercell fixed and all atoms free. Forms were relaxed from many starts and joined by climbing-image elastic bands, in r²SCAN at 420 eV, in 126 sites with one mean-value k-point. The search then went on from its low forms and hops in 280 sites with the Γ point. In all it took 68 relaxations and 38 bands in r²SCAN. r²SCAN's barrier is from single points on the deciding structures, at 520 eV with one mean-value k-point. Those runs were made earlier, and aren't among the times below.", "known_error": "It missed 10 loosely measured barriers of interstitials, most in nitrides, by 0.43 eV on average (at worst 1.15 too low).", "barrier_eV": 0.54}, {"method": "HSE06", "program": "dft", "how": "r²SCAN's value, plus the change from r²SCAN to HSE06 in self-consistent single points, in 126 sites at 520 eV with one mean-value k-point.", "known_error": "With its own structures it did about as well as r²SCAN on those.", "barrier_eV": 0.55}, {"method": "RPA+ on r²SCAN's orbitals", "program": "dft", "how": "r²SCAN's value, plus the change from r²SCAN to exact exchange with random-phase correlation and a local short-range correction, evaluated once on r²SCAN's orbitals. That is for the whole cell of 126 sites at 500 eV, without the cores' correlation, at the one k-point (½, ½, 0).", "known_error": "It wasn't checked on this sort of defect, and was no nearer than r²SCAN to other guests' measured barriers. Another k-point moved its change by up to 0.24 eV in a test with a small gap, and by 0.03 or less in four others.", "barrier_eV": 0.53, "each_run_with_its_scf": ["38.8 minutes on 32 vCPUs, with 32 GiB", "35.0 minutes on 32 vCPUs, with 32 GiB"]}, {"method": "RPA+ on HSE06's orbitals", "program": "dft", "how": "HSE06's value, plus the change from HSE06 to exact exchange with random-phase correlation and a local short-range correction, evaluated once on HSE06's orbitals. That is for the whole cell of 126 sites at 500 eV, without the cores' correlation, at the one k-point (½, ½, 0).", "known_error": "It wasn't checked on this sort of defect, and was no nearer than r²SCAN to other guests' measured barriers. Other k-points moved its change by up to 0.05 eV in five hops in Si and Ge.", "barrier_eV": 0.54, "each_run_with_its_scf": ["47.6 minutes on 32 vCPUs, with 43 GiB", "45.8 minutes on 32 vCPUs, with 43 GiB"]}, {"method": "CCSD(T) embedded in RPA+", "program": "dft", "how": "The value in RPA+ on HSE06's orbitals, plus the change when coupled cluster with singles, doubles and perturbative triples replaces it for 63 electrons on and around 1 Fe and 6 N, in the same cell and at the same k-point. It keeps about 8 to 11 virtual natural orbitals for each occupied one, with an MP2 correction for more. The rest of the crystal stays in RPA+.", "known_error": "It wasn't checked on this sort of defect, and was no nearer than r²SCAN to other guests' measured barriers. A larger region or more virtual orbitals moved it by up to 0.03 eV in five simple closed-shell hops.", "doubts": ["Some of these results are doubtful; see the notes after them."], "barrier_eV": 0.58, "each_run_with_its_scf_and_rpa": ["136.6 minutes on 60 vCPUs, with 89 GiB", "185.3 minutes on 60 vCPUs, with 78 GiB"], "notes_on_the_results": {"doubts": ["The program warned of embedding_open_shell_cut, as given below."]}}], "warnings_in_those_runs": {"correlation_precision": "With these settings, the correlated method runs partly below double precision.", "embedding_open_shell_cut": "Energy differences, such as spin gaps, can be wrong by several tenths of an eV."}, "structures": {"about": "r²SCAN's places in the smaller cell, in Å, of the atoms near the change, at the minimum and then at the saddle, where like atoms are paired by nearness. The saddle needn't lie beside the minimum, so the arrows needn't show a single hop, and an atom's periodic image may be nearer to the guest than the place that is shown. A star marks CCSD(T)'s region.", "unit_cell_ang": [[7.605, 0.0, 0.0], [-3.803, 6.587, 0.0], [0.0, 0.0, 2.906]], "supercell_ang": [[0.0, 0.0, 8.717], [0.0, 13.173, 0.0], [-11.408, -6.587, 0.0]], "atoms": ["Fe* 0.00 0.00 0.00 → 0.11 0.25 -0.72", "N* -0.98 2.11 -0.72 → -1.00 2.12 -0.72", "N* 2.32 -0.21 -0.72 → 2.30 -0.21 -0.72", "N* 1.34 1.90 0.73 → 1.36 1.96 0.73", "N* -2.32 0.20 0.73 → -2.38 0.21 0.72", "N* -1.34 -1.91 -0.72 → -1.31 -1.89 -0.72", "N* 0.98 -2.11 0.73 → 1.03 -2.21 0.73", "Si 2.22 1.54 -0.74 → 2.23 1.56 -0.72", "N 1.38 1.98 -2.19 → 1.36 1.96 -2.18", "Si -2.45 1.15 -0.74 → -2.49 1.16 -0.72", "Si -0.23 2.69 0.75 → -0.22 2.70 0.75", "Si 0.22 -2.70 -0.74 → 0.24 -2.73 -0.72", "Si 2.44 -1.15 0.75 → 2.42 -1.17 0.74", "Si -2.22 -1.54 0.75 → -2.21 -1.52 0.74", "Si -0.20 2.68 -2.19 → -0.22 2.69 -2.20", "N -2.41 0.20 -2.19 → -2.38 0.21 -2.17", "N 1.03 -2.19 -2.19 → 1.03 -2.21 -2.18", "Si 2.42 -1.17 -2.19 → 2.42 -1.17 -2.19", "N 2.41 -0.21 2.19 → 2.38 -0.21 2.18", "N -1.03 2.19 2.19 → -1.03 2.18 2.19", "N -1.38 -1.99 2.19 → -1.36 -1.97 2.18", "Si -2.22 -1.52 -2.19 → -2.21 -1.52 -2.19"]}, "run_times": ["r²SCAN single point, in the DFT code, 2 runs (127 atoms): 18 to 20 s each on 16 vCPUs (AMD EPYC).", "HSE06 single point, in the DFT code, 2 runs (127 atoms): 131 to 224 s each on 16 vCPUs (AMD EPYC).", "RPA+ single point on r²SCAN's orbitals, in the DFT code, 2 runs (127 atoms): 2,103 to 2,331 s each on 32 vCPUs (AMD EPYC).", "RPA+ single point on HSE06's orbitals, in the DFT code, 2 runs (127 atoms): 2,747 to 2,859 s each on 32 vCPUs (AMD EPYC).", "CCSD(T) within RPA+ single point on HSE06's orbitals, in the DFT code, 2 runs (127 atoms): 8,199 to 11,119 s each on 60 vCPUs (Intel Xeon)."]}